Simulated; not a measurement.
{"formula": "Hf2Au", "space_group": "I4/mmm", "property": "surface energy and work function", "of": {"face": "(1 0 1)", "termination": "half a plane of Au, with Hf at 1.05 Å beneath it as cut"}, "method": {"name": "r²SCAN on a slab", "program": "dft", "known_error": "In our r²SCAN tests, work functions were 0.2 eV too low on average and up to 0.7 (37 faces of 16 crystals), and five elements' mean surface energies within 21% of measurement; compounds' are untested."}, "notes": ["The surface stress is rough: in our test on one face of a metal, it went from 0.8 to 1.9 N/m with the mesh and the thickness.", "The cut leaves half of one plane on each side, and a face that ends in a whole plane can have very different values.", "The slab is bare and stoichiometric. A learned potential (PET-OMat) chose its cut and starting positions, from which r²SCAN relaxed it. A reconstruction may have been missed, and no other thickness was tried.", "The values leave out spin–orbit coupling."], "structure": {"cell": {"a": 3.228, "c": 11.683}, "sites": [["Hf", "4e", 0, 0, 0.338], ["Au", "2a", 0, 0, 0]], "relaxed_in": "r²SCAN", "starting_structure": "a measured one from the Crystallography Open Database", "slab": {"atoms": 30, "thickness_A": 15.6, "surface_cell": {"a": 3.23, "b": 12.12, "gamma": 90.0}}}, "values": {"surface_energy_J_per_m2": 2.07, "work_function_eV": 3.87, "tensile_surface_stress_averaged_over_directions_N_per_m": 2.1, "outer_atoms_move_out_from_slab_middle_A": {"Au": -0.14}}, "ground_state": {"method": "r²SCAN", "program": "dft", "energy_above_hull_meV_per_atom": 0, "magnetic_order": "none"}, "notes_on_the_results": {"notes": ["The cut breaks 20.4 Hf–Au (2.97 Å), 20.4 Hf–Hf (3.07 to 3.23 Å) and 5.1 Au–Au (3.23 Å) bonds per nm², for the two new faces together.", "Another cut of this face gives 2.17 J/m², as the mean of its two sides."]}, "run_times": {"this_property": ["The learned potential PET-OMat, first guess at the structure, which DFT may not use (3 atoms): 8 s on 4 vCPUs (Intel Xeon).", "The learned potential PET-OMat, screening and relaxations of candidate slabs, 3 runs (at most 112 atoms): from 21 s (1 face) to 73 s (13 faces) on 16 vCPUs, summing to 1.9 min.", "r²SCAN relaxation in a fixed cell, 4 runs (cell with vacuum): from 29 s (18 atoms, 64 k-points, 4 steps) to 95 s (15 atoms, 72 k-points, 5 steps) on 16 vCPUs (AMD EPYC), summing to 4.0 min.", "r²SCAN single point, 4 runs: from 14 s (6 atoms, 12×12×12 k-mesh) to 83 s (15 atoms, 153 k-points, cell with vacuum) on 16 vCPUs, summing to 3.4 min.", "r²SCAN single point, 3 runs: from 42 s (3 atoms, 3,213 k-points) to 73 s (6 atoms, 1,785 k-points) on 4 vCPUs, summing to 3.1 min.", "r²SCAN single point (18 atoms, 119 k-points, cell with vacuum): 4 s on one H100 GPU.", "Together these used 2.7 vCPU-hours and 4 s of an H100.", "These runs were for 4 cuts of its faces together."]}}